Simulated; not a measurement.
{"formula": "Y2MoO6", "space_group": "C2/c", "property": "band gap under pressure", "method": {"name": "r²SCAN, from cells of slightly less and more volume with the shape and atoms relaxed, at 0 K", "program": "dft", "known_error": "In our tests of r²SCAN on nine mostly stiff crystals without moments, the gap's dE/d ln V was on average 1.0 eV from the measured one and its dE/dP 7 meV per GPa, though a soft crystal's error per GPa can be many times that."}, "notes": ["The remaining notes are on the crystal's structure and ground state.", "The gap in r²SCAN is typically 20 to 30% too narrow, by our tests."], "structure": {"cell": {"a": 16.381, "b": 11.032, "c": 5.353, "beta": 108.41}, "sites": [["Y", "4e", 0, 0.1077, 0.25], ["Y", "4e", 0, 0.6358, 0.25], ["Y", "8f", 0.1679, 0.1162, 0.8789], ["Mo", "8f", 0.1545, 0.3594, 0.4399], ["O", "8f", 0.0722, 0.2355, 0.5838], ["O", "8f", 0.08, 0.4682, 0.4872], ["O", "8f", 0.0917, 0.0187, 0.0787], ["O", "8f", 0.106, 0.2801, 0.1339], ["O", "8f", 0.2281, 0.296, 0.7408], ["O", "8f", 0.2354, 0.4482, 0.3643]], "relaxed_in": "r²SCAN", "starting_structure": "a measured one from the Crystallography Open Database"}, "values": {"gap_slope_with_pressure_meV_per_GPa": -22.5, "gap_slope_with_log_volume_eV": 2.81, "least_direct_gap_slope_with_log_volume_eV": 2.81, "hydrostatic_bulk_modulus_GPa": 124}, "ground_state": {"method": "r²SCAN", "program": "dft", "energy_above_hull_meV_per_atom": 0, "band_gap_eV": 2.39, "magnetic_order": "none"}, "notes_on_the_results": {"notes": ["With 2% less and more volume (steps of 0.02 in ln V), and the shape and atoms relaxed, the pressure changes by +2.61 and −2.37 GPa, which is a bulk modulus of 124 GPa. Each 1% of volume changes a by 0.38%, b by 0.36% and c by 0.32%, and the angles too.", "The r²SCAN gap changes by −55 meV when squeezed and by +57 meV when stretched, so dE/d ln V is 2.81 eV and dE/dP is −22.5 meV per GPa.", "The least direct gap changes by −54 meV when squeezed and by +58 meV when stretched, so its dE/d ln V is 2.81 eV and its dE/dP is −22.6 meV per GPa."]}, "run_times": {"this_property": ["r²SCAN relaxation in a fixed cell, 7 runs (36 atoms, 105 k-points): from 58 s (5 steps) to 4.4 min (7 steps) on 16 vCPUs (AMD EPYC), summing to 16 min.", "r²SCAN single point with band energies, 3 runs (36 atoms, 24 k-points, bands at 51 k-points): 30 to 34 s each on 16 vCPUs (AMD EPYC), summing to 97 s.", "Together these used 4.7 vCPU-hours."]}}